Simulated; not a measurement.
{"formula": "K2AuAs", "space_group": "Cmcm", "property": "refractive index and optical absorption", "method": {"name": "r²SCAN+rVV10 by independent particles, moved to HSE06's gap, without excitons, local fields, phonons or spin–orbit coupling", "program": "dft", "known_error": "In our tests on 54 crystals with direct gaps over 1.2 eV, it missed the refractive index measured below the gap by 3% on average, while Abbe numbers were about a quarter too high, and absorption near the edge was often only half the measured."}, "notes": ["If p, d or f levels of Au form a band edge, spin–orbit coupling mixes them, which can brighten a weak or forbidden transition, though not one that parity forbids, and can shrink the spread between polarisations.", "The onsets share the error of HSE06's gap. In our tests on 150 semiconductors to which it gave 1 to 4 eV, HSE06 missed the measured gap by 0.3 eV on average, and was up to about 1 eV too narrow in ionic ones.", "The remaining notes are on the crystal's structure and ground state.", "The gap in r²SCAN+rVV10 is typically 20 to 30% too narrow, by our tests.", "With spin–orbit coupling a gap in r²SCAN+rVV10 is usually too narrow, so it needn't be nearer the real one than the gap without."], "caution": "Some of these results are doubtful; see the notes after them.", "structure": {"cell": {"a": 9.845, "b": 7.572, "c": 6.14}, "sites": [["K", "8g", 0.172, 0.3485, 0.25], ["Au", "4a", 0, 0, 0], ["As", "4c", 0, 0.7389, 0.25]], "relaxed_in": "r²SCAN+rVV10", "starting_structure": "a calculated one, made by putting other elements into a structure from the Materials Project or the Crystallography Open Database and relaxing it with the learned potential PET-OMat"}, "values": {"refractive_index_at_long_wavelengths": 2.68, "electronic_permittivity": 7.19, "refractive_index_at_589_nm": 3.46, "refractive_index_at_589_nm_by_polarisation": {"along a": 2.68, "along b": 3.62, "along c": 3.94}, "birefringence_at_long_wavelengths": 0.637, "birefringence_at_589_nm": 1.26, "abbe_number": null, "onset_of_direct_absorption_at_1_per_μm_eV": 2.04, "onset_above_band_gap_eV": 0.51, "onset_of_direct_absorption_at_10_per_μm_eV": 2.3, "direct_absorption_at_589_nm_per_μm": 1.4, "efficiency_of_an_ideal_solar_cell_0.5_μm_thick_by_direct_absorption_percent": 19.7}, "ground_state": {"method": "r²SCAN+rVV10", "program": "dft", "energy_above_hull_meV_per_atom": 0, "magnetic_order": "none"}, "notes_on_the_results": {"notes": ["Every transition is moved up by 0.35 eV, which makes the least direct gap 1.58 eV, as in HSE06. The band gap in HSE06 is 1.54 eV, and without phonons nothing is absorbed between the two.", "The transition across r²SCAN+rVV10's least direct gap, at Γ, is weak: its Kane energy 2|p|²/m is 0.32 eV, as a mean over polarisations (0.95 along a, 0.00 along b and 0.00 along c). The first transition at that point whose mean Kane energy is 1 eV or more lies 0.61 eV higher.", "Direct absorption that is under 1 per μm, but can still matter in a thick piece, begins at the least direct gap of 1.58 eV.", "Some polarisation reaches 1 per μm at 1.64 eV, and at 2.16 eV all of them do, a spread of 0.52 eV. By axis, it is first reached at 1.64 eV along a, 2.16 eV along b and 2.13 eV along c. In between, the strongest absorption falls back to 1.4 per μm, at 1.98 eV.", "Up to 9 eV, the mean ε₂, smoothed by 0.1 eV, has peaks of 10 at 2.6 eV and 13 at 3.4 eV.", "Light of 589 nm lies above the direct gap, so the index there is the real part of a complex one, which we haven't tested and which can change fast with the wavelength. The mean index rises by 0.7353 from 656 to 486 nm, for an Abbe number of 3.4, which doesn't count, since the crystal absorbs at or near those wavelengths.", "Sunlight (AM1.5G) offers 27.7 mA/cm² above the band gap of 1.54 eV, of which a film 500 nm thick on a mirror, with no reflection at its front, absorbs 17.4. With only the radiative loss of a perfect absorber with that gap, a film's efficiency would be 19.7%.", "Spin–orbit coupling, which is left out, narrows the least direct gap by 0.10 eV, and may move the onsets by as much."]}, "run_times": {"this_property": ["HSE06 single point with band energies (8 atoms, 105 k-points, bands at 4 k-points): 21 s on 16 vCPUs (Intel Xeon).", "r²SCAN+rVV10 single point with independent-particle optics (8 atoms, 105 k-points, 93 bands, k·p interpolation between the k-points): 66 s on 4 vCPUs (Intel Xeon).", "r²SCAN+rVV10 single point with independent-particle optics (8 atoms, 105 k-points, 1 k-point for the optics, 14 empty bands): 31 s on 4 vCPUs (Intel Xeon).", "Together these used 12 vCPU-minutes."]}}